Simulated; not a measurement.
{"formula": "K4CoO4", "space_group": "P4_2/nmc", "property": "lattice thermal conductivity", "of": {"temperature_K": 600}, "method": {"name": "the phonons' Boltzmann equation with three-phonon, four-phonon and isotope scattering but none by spins, and wave-like tunnelling between branches, on forces from r²SCAN+U", "program": "The DFT code, phono3py 4.13 and FourPhonon 1.3, with our own scripts for the force constants", "known_error": "In our tests near 300 K, some in PBEsol, crystals that were too anharmonic for this method or had imaginary modes came out at 0.3 to 4 times the measured value."}, "notes": ["The crystal is taken as perfectly ordered, and any mixing of its elements on one kind of site, as in a solid solution, would usually lower the conductivity, and greatly if their masses differ widely.", "The forces are those of the antiferromagnetic state that was calculated, at 0 K. Heat that the spins carry is left out, and so is their scattering of phonons. That scattering would lower the lattice's part, above all where the spins are disordered. In our test at 300 K, MnF₂, MnO and MnTe, and NiO and Fe₂O₃ with a U, came out at 0.7 to 1.4 times their measured conductivities, but Cr₂O₃ at 3.4 times.", "Wavevectors q are in the reciprocal axes of the conventional cell.", "The remaining notes are on the crystal's structure and ground state.", "In our tests on oxides, the gap in r²SCAN with a U missed measured ones by 0.5 eV on average, and was about as often too wide as too narrow.", "r²SCAN+U can choose the wrong magnetic order, or give one to a crystal that really has none."], "caution": "Some of these results are doubtful; see the notes after them.", "structure": {"origin_choice": 2, "cell": {"a": 7.332, "c": 5.906}, "sites": [["K", "8g", 0.25, 0.0316, 0.6211], ["Co", "2a", 0.75, 0.25, 0.75], ["O", "8g", 0.25, 0.5491, 0.0715]], "relaxed_in": "r²SCAN+U (U = 2.3 eV on Co)", "starting_structure": "a calculated one from the Alexandria database"}, "values": {"conductivity_W_per_m_K": null}, "ground_state": {"method": "r²SCAN+U", "program": "dft", "energy_above_hull_meV_per_atom": 20, "magnetic_order": "antiferromagnetic"}, "notes_on_the_results": {"notes": ["The conductivity isn't settled, since in displacements as large as thermal motion's at 600 K the cubic forces are 35.4% of the harmonic ones, and we trust force constants of the lattice at rest only up to 30%. The fitted force constants give no imaginary phonon.", "Its phonons' widths are on average 13.0% of their frequencies, where we trust this perturbation theory only up to 8%. The solution itself came to 0.94 W/(m K), as a mean over directions. That and the figures below may be far off, and count as no values. In our tests, crystals that were too anharmonic mostly came out at 0.4 to 0.9 times their measured conductivities, but CuI at 4 times. The force constants were fitted to the forces in 66 randomly displaced supercells, with Born charges found by perturbation theory with PBEsol+U, on the crystal as relaxed in that, with a U of 3.32 eV on Co.", "By direction, the solution came to 0.95 W/(m K) in the plane of a and b, and 0.94 along c.", "The heat capacity is 2.25 MJ/(m³ K). In displacements as large as classical thermal motion's, the cubic forces are 35% of the harmonic ones. The strongest bonds set that figure, which says little of a loosely held atom. Over all the modes, most of which carry little heat, the phonons' widths are on average 13.0% of their frequencies. Four-phonon collisions make 22% of the scattering of those that carry the heat.", "Half of the heat is carried by phonons below 42 cm⁻¹, and nine tenths below 145, in a spectrum that reaches 657 and whose widest gap runs from 352 to 588. Half is carried by free paths of over 5.4 nm, in modes that hold 0.68% of the heat capacity. Half is carried by phonons that are faster than 2.3 km/s, and half by those that live longer than 1.9 ps. These medians follow whichever modes still carry the heat, so more scattering can raise them.", "By frequency, in steps of 50 cm⁻¹ from zero, the shares of the heat are 58, 24, 9, 2, 1, 0 and 3%, with 3% above 350. By branch, counted from the lowest at each wavevector, the first 6 carry 27, 22, 20, 3, 1 and 2%, and the other 48 together 25%.", "These are the 8 modes with the largest shares of the heat on this mesh of 441 wavevectors, each with its number of equivalent wavevectors, its frequency, speed and lifetime, and their joint share: branch 3 at q = (1/7, 0, 1/9), ×8, 42 cm⁻¹, 4.5 km/s, 3.5 ps, 5.4%; branch 1 at q = (1/7, 0, 0), ×4, 15 cm⁻¹, 2.4 km/s, 20 ps, 4.9%; branch 3 at q = (1/7, 0, 0), ×4, 30 cm⁻¹, 4.4 km/s, 5.0 ps, 4.4%; branch 2 at q = (0, 0, 1/9), ×2, 15 cm⁻¹, 2.4 km/s, 25 ps, 2.9%; branch 1 at q = (0, 0, 1/9), ×2, 15 cm⁻¹, 2.4 km/s, 25 ps, 2.9%; branch 1 at q = (1/7, 0, 1/9), ×8, 21 cm⁻¹, 2.3 km/s, 6.9 ps, 2.7%; branch 2 at q = (1/7, 0, 1/9), ×8, 25 cm⁻¹, 2.7 km/s, 4.7 ps, 2.6%; branch 2 at q = (1/7, 0, 0), ×4, 20 cm⁻¹, 3.0 km/s, 6.1 ps, 2.5%. The modes nearest Γ also stand for the longer waves that the mesh misses, so their shares, and those of the lowest frequencies, depend on the mesh. The four-phonon rates are sampled at random, so the lifetime and share of a mode that is scattered mostly that way can be far off.", "It would be 18% higher without four-phonon scattering, the same with one isotope of each element, and the same by relaxation times, which treat every collision as resisting the flow. Tunnelling between modes gives 47% of it, or 0.44 W/(m K), which is left out of the shares of the heat above. Our own correction for the longest sound waves, which phono3py's mesh samples poorly, gives 8% of the conductivity. In grains of 100 nm, whose walls scatter every phonon, it is 0.89 W/(m K), or 95% as much. That includes 0.44 W/(m K) of tunnelling, which was calculated again with the walls' scattering added to the modes' widths. Of the heat in those grains, tunnelling aside, half is carried below 47 cm⁻¹ and nine tenths below 166, and the lowest three branches carry 65%. With tunnelling, the conductivity within such a grain is 0.90 W/(m K) along a, 0.90 along b and 0.87 along c. Tunnelling isn't calculated again for the mean values without four-phonon scattering and with one isotope of each element, but is held at 0.44 W/(m K).", "By the fitted force constants, the lowest optical mode at Γ is 68 cm⁻¹, moving the atoms mostly perpendicular to c, with 87% of its kinetic energy on K and 13% on O; and the lowest mode of the waves that double the cell, at M, is 44 cm⁻¹, with 51% of its kinetic energy on K, 28% on O and 21% on Co. A mode can be low because its atoms are heavy, so these shares needn't show which atom is held most loosely.", "At 600 K its phonons are strongly damped. Heat then also shifts their frequencies, which is left out, and can change the value by a third or more.", "A separate calculation of its harmonic spectrum, by frozen waves, found no imaginary mode at its own wavevectors.", "The remaining notes are on the crystal's structure and ground state.", "The crystal lies 20 meV per atom above another structure of this formula, one built by analogy with a form of K₄CrO₄, in space group P-1."]}, "run_times": {"this_property": ["Drawing of randomly displaced supercells: 2 s on 4 vCPUs (AMD EPYC).", "r²SCAN+U single point, 70 runs (spin-polarised): from 8 s (54 atoms, 4 k-points) to 93 s (90 atoms, 6 k-points) on 16 vCPUs, summing to 31 min.", "PBEsol+U single point, 2 runs (18 atoms, spin-polarised): 25 s (36 k-points) and 42 s (175 k-points) on 4 vCPUs (Intel Xeon).", "PBEsol+U relaxation (18 atoms, 36 k-points, spin-polarised, 5 steps): 82 s on 4 vCPUs (Intel Xeon).", "PBEsol+U single point with band energies, 2 runs (18 atoms, 175 k-points, spin-polarised): 16 s (bands at 40 k-points) and 18 s (bands at 22 k-points) on 16 vCPUs (AMD EPYC).", "PBEsol+U DFPT permittivity and Born charges with their ground state (18 atoms, 48 k-points, further k-points of its own for the field's response, spin-polarised): 25 s on 16 vCPUs (AMD EPYC).", "phono3py and FourPhonon, phonon Boltzmann transport with three-phonon scattering and randomly sampled four-phonon processes, after a fit of force constants to given forces (18 atoms, 441 three-phonon q-points): 3.0 min on 16 vCPUs (Intel Xeon).", "Together these used 9.5 vCPU-hours."]}}